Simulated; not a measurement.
{"formula": "Ag2CdI4", "space_group": "I-42m", "property": "effective masses", "method": {"name": "r²SCAN+rVV10 without spin–orbit coupling or phonons, as the bare bands' conductivity masses, averaged over each edge's carriers at 300 K", "program": "The DFT code and BoltzTraP2 26.3.1", "known_error": "In our tests against HSE06 with spin–orbit coupling, r²SCAN's mean masses were 8% off for the electrons of 12 semiconductors and 13% off for the holes of nine, which were mostly too light."}, "notes": ["A carrier's mass is the harmonic mean over directions.", "The distance to the next band is the least at one k-point, among the states within 0.1 eV of the edge.", "Spin–orbit coupling on its heavy atoms can change the masses markedly.", "Spin–orbit coupling splits a degenerate valence top, and can make the holes' density-of-states mass lighter.", "The remaining notes are on the crystal's structure and ground state.", "r²SCAN+rVV10 puts Cu's and Ag's filled d levels too high, so such a compound's gap is typically 1 to 2 eV too narrow, and can close.", "With spin–orbit coupling a gap in r²SCAN+rVV10 is usually too narrow, so it needn't be nearer the real one than the gap without."], "structure": {"cell": {"a": 6.386, "c": 12.574}, "sites": [["Ag", "4d", 0, 0.5, 0.25], ["Cd", "2a", 0, 0, 0], ["I", "8i", 0.2339, 0.2339, 0.384]], "relaxed_in": "r²SCAN+rVV10", "starting_structure": "a calculated one from the Materials Project"}, "values": {"electron_mass_mₑ": 0.28, "electron_masses_by_direction_mₑ": {"in the ab plane": 0.26, "along c": 0.31}, "electron_density_of_states_mass_mₑ": 0.27, "effective_density_of_conduction_states_at_300_K_per_cm3": 3.5e+18, "conduction_bottom_at": "Γ", "distance_to_the_next_conduction_band_eV": 1.53, "hole_mass_mₑ": 1.0, "hole_masses_by_direction_mₑ": {"in the ab plane": 0.96, "along c": 1.2}, "hole_density_of_states_mass_mₑ": 1.8, "effective_density_of_valence_states_at_300_K_per_cm3": 6.2e+19, "valence_top_at": "Γ", "distance_to_the_next_valence_band_eV": 0.0}, "ground_state": {"method": "r²SCAN+rVV10", "program": "dft", "energy_above_hull_meV_per_atom": 21, "magnetic_order": "none"}, "notes_on_the_results": {"notes": ["Two bands meet at the valence top."]}, "run_times": {"this_property": ["r²SCAN+rVV10 single point with band energies (7 atoms, 32 k-points, bands at 27 k-points): 14 s on 4 vCPUs (AMD EPYC).", "r²SCAN+rVV10 single point with band energies, 5 runs (7 atoms, 32 k-points): from 11 s (bands at 134 k-points) to 25 s (bands at 256 k-points) on 16 vCPUs (AMD EPYC), summing to 82 s.", "BoltzTraP2, band interpolation and Boltzmann transport (7 atoms, 4 bands, 489 irreducible k-points): 11 s on 4 vCPUs (AMD EPYC).", "Together these used 24 vCPU-minutes."]}}